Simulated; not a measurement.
{"formula": "Li4TaNb3O12", "space_group": "R3", "property": "point defect", "of": {"defect": "O vacancy", "site": ["O", "9b", 0.0099, 0.3783, 0.4732]}, "method": {"name": "HSE06 supercell at one k-point, with the atoms relaxed from where r²SCAN left them after a search in PBEsol, and corrected for its size, with r²SCAN's changes of energy in a larger supercell of 220 atoms", "program": "VASP 6.6.1, with our DFT code for the band gap and the permittivities, and pydefect 0.10.1 for the correction", "known_error": "Seven anion vacancies' levels were 0.5 eV from measured ones on average; those tests had no larger supercell and no relaxation in the hybrid."}, "notes": ["An element's sites are numbered in the order in which the structure lists them.", "In such a compound of Nb and Ta, HSE06's gap may be too wide as well as too narrow, and the levels' depths err with it.", "The remaining notes are on the crystal's structure and ground state.", "In a wide-gap oxide of Ti, V, Nb, Ta, Mo or W, the gap in r²SCAN is typically 0 to 15% below the measured edge of absorption, by our tests."], "caution": "Some of these results are doubtful; see the notes after them.", "values": {"host_band_gap_eV": 5.11, "stable_charges": [2, 1, 0], "further_charges_may_be_stable": true, "transition_levels": [{"charges": "+2/+1", "above_valence_band_eV": 4.12, "below_conduction_band_eV": 1.0}, {"charges": "+1/0", "above_valence_band_eV": 4.45, "below_conduction_band_eV": 0.66}], "capture_of_a_carrier": {"charge_before": 1, "captures": "hole", "zero_phonon_line_eV": 4.12, "relaxation_energy_eV": 1.11, "mean_phonon_energy_meV": 72, "huang_rhys_factor": 15.3, "classical_barrier_to_nonradiative_capture_eV": 2.05, "emission_peak_if_radiative_eV": 3.01, "emission_width_at_300_K_eV": 0.71}}, "structure": {"cell": {"a": 5.137, "c": 27.725}, "sites": [["Li", "3a", 0, 0, 0], ["Li", "3a", 0, 0, 0.248], ["Li", "3a", 0, 0, 0.4984], ["Li", "3a", 0, 0, 0.7486], ["Ta", "3a", 0, 0, 0.3573], ["Nb", "3a", 0, 0, 0.1076], ["Nb", "3a", 0, 0, 0.6077], ["Nb", "3a", 0, 0, 0.8577], ["O", "9b", 0.0099, 0.3783, 0.4732], ["O", "9b", 0.0105, 0.6318, 0.723], ["O", "9b", 0.0101, 0.6316, 0.2232], ["O", "9b", 0.0108, 0.3799, 0.9732]], "relaxed_in": "r²SCAN", "starting_structure": "an ordered model of a disordered alloy, made by putting other elements into a structure from the Materials Project or the Crystallography Open Database and relaxing it with the learned potential PET-OMat"}, "ground_state": {"method": "r²SCAN", "program": "our DFT code", "energy_above_hull_meV_per_atom": 1, "magnetic_order": "none"}, "notes_on_the_results": {"notes": ["Charges from +2 to 0 were calculated, in a supercell of 80 atoms whose images lie 10.3 Å apart. There, at one mean-value k-point, away from Γ, VASP relaxed 17 defect structures with PBEsol, and then, with r²SCAN, the best at each charge that the defect held. A relaxation stops, often at its first step in the second functional, once it is predicted to gain under 4 meV more in the first or 8 meV in the second, and that gain is counted. One that runs out of steps may have up to 50 meV left. The size correction (after Kumagai and Oba) uses a static permittivity of 26 to 41 by axis. Each of three sites of O had its own search through the charges. The numbers here are for the site O1, on which the defect costs least in r²SCAN, to within 0.1 eV, in mid-gap. Of the four sites that O has, only three were calculated.", "VASP then relaxed the perfect cell and three of the defect's structures in HSE06, on the same lattice. The perfect cell's atoms moved by up to 0.02 Å, which gained 0.14 eV, and the defect's structures were given the same moves beforehand. The valence-band top is the perfect cell's highest level, moved by r²SCAN's step from its k-point to the true top. The gap of 5.11 eV is HSE06's by our DFT code on r²SCAN's structure, plus the 0.08 eV by which relaxing widened it at the cell's k-point. These values leave out spin–orbit coupling, which narrows the ground state's gap by 0.05 eV.", "With r²SCAN, VASP also relaxed the states that are stable or nearly so in a larger supercell, of 220 atoms whose images lie 13.6 Å apart, and corrected them likewise. That changed their energies by −0.06 eV at +2, −0.04 eV at +1 and −0.03 eV at 0. HSE06 wasn't run in that cell, and its energies at those charges are given the same changes.", "As the Fermi level rises through the gap, the defect's charge goes from +2 to +1, then 0. (+2/+1) lies 4.12 eV above the valence-band top and 1.00 eV below the conduction-band bottom. (+1/0) lies 4.45 eV above the valence-band top and 0.66 eV below the conduction-band bottom. No negative state was found to be stable in the gap.", "Counting from the valence-band top, the study from r²SCAN's energies, in HSE06's gap of 5.03 eV on r²SCAN's structure, has (+2/+1) at 4.08 eV; (+1/0) at 4.32 eV.", "At a charge of +2, its 2 nearest Nb (at first 1.87 to 2.12 Å away) move by 0.2 to 0.4 Å outwards, and its 2 nearest Li (at first 2.05 to 2.26 Å away) move about 0.25 Å outwards. At a charge of +1, with one unpaired electron and 73% of the atoms' spin on one Nb, its 2 nearest Nb (at first 1.87 to 2.12 Å away) move about 0.2 Å outwards, and its 2 nearest Li (at first 2.05 to 2.26 Å away) move about 0.15 Å outwards. At a charge of 0, its 2 nearest Nb (at first 1.87 to 2.12 Å away) move about 0.05 Å outwards, and its 2 nearest Li (at first 2.05 to 2.26 Å away) move about 0.1 Å outwards.", "The defect's own relaxation in HSE06 gained 0.01 eV at +2, 0.04 eV at +1 and 0.02 eV at 0.", "At a charge of +1 the defect can capture a hole from the valence-band top, which frees 4.12 eV. The atoms then move, by 2.7 amu^½ Å in mass-weighted distance, and give 1.11 eV to phonons, so the emission peaks at 3.01 eV. Of that relaxation, 0.37 eV is the correction for the cell's size, mostly for the ions' polarisation beyond it. The motion and its forces are only those within the cell. By the forces that set off that motion, the phonons' mean energy is 72 meV, and so the Huang–Rhys factor is 15. That makes the band 0.67 eV wide at half its height in the cold, and 0.71 eV at 300 K. The two states' parabolas cross 2.0 eV up, which is the classical barrier to capture without light. Any error in HSE06's gap passes into these energies. Stiff modes rule the phonons' mean energy, so the Huang–Rhys factor is a lower bound. In our one test, HSE06 put the emission of C in GaN 0.6 eV too low.", "No run was made at a negative charge, since the search stops where PBEsol shows no level of the defect's own for more electrons, so such a state isn't ruled out.", "The levels on the other sites are only for information, and are from r²SCAN's energies in the first supercell, counted from HSE06's valence-band top. On O2 it costs 0.18 eV more in mid-gap, and has (+2/+1) at 4.24 eV; (+1/0) not settled. On O4 it costs 0.17 eV more in mid-gap, and has (+2/+1) at 4.08 eV; (+1/0) not settled. So a lower state on another site may have been missed."]}, "run_times": {"this_property": ["Our DFT code, r²SCAN single point (20 atoms, 49 k-points): 5 s on 4 vCPUs (AMD EPYC 9R45).", "Our DFT code, HSE06 single point with band energies (20 atoms, 32 k-points, bands at 6 k-points): 65 s on 16 vCPUs (AMD EPYC).", "Our DFT code, r²SCAN single point with band energies (20 atoms, 108 k-points, bands at 4 k-points): 17 s on 4 vCPUs (AMD EPYC).", "Our DFT code, r²SCAN DFPT Γ-point phonons, permittivity and Born charges with their ground state (20 atoms, 49 k-points, further k-points of its own for the field's response): 37 s on 16 vCPUs (AMD EPYC).", "pydefect, finite-size charge corrections, 29 runs: 2 to 3 s each on 4 vCPUs, summing to 60 s.", "Its runs, timed or not, include those on the perfect crystal, and the semilocal search for the defect's structures."]}}